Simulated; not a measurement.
{"fragment": "AlF2I", "formula": "AlF2I", "face": "NiAl(100)", "about": "Part of a network of reactions for the thermal atomic layer deposition of NiAl on itself. The slab was cut from the crystal at rev-vdW-DF2's lattice (a = 2.881 Å), and is 8.6 Å thick, with its lowest 57% of atoms held and Al outermost. In rev-vdW-DF2 its surface energy is 26% above that of the lowest face that was tried, (110), at chemical potentials midway between those of the film's equilibria with its two neighbouring solids. In rev-vdW-DF2's tests of this slab with Cl, CO and an adatom, a finer k-mesh than the energies' moved an energy of adsorption by up to 0.02 eV (1.4%), a wider cell (where the site was the same) by 0.007 eV (0.4%), and more held layers by 0.03 eV (1.9%), where the percentages are of those energies' mean size.", "method": "Plane-wave PAW DFT. rev-vdW-DF2 made the structures and vibrations, from starts that learned potentials proposed, and r²SCAN+rVV10, optB88-vdW and RPBE are single points on those structures. optB88-vdW is close kin to rev-vdW-DF2, so their agreement shows little, and RPBE has no dispersion, so it binds large fragments too weakly. A star marks what is adsorbed. Each fragment is alone in its cell on a clean face, where a film that grows is crowded and rough. Energies are electronic, with no zero-point energy unless they say so. The slab is Al48Ni36, with its lowest 48 atoms held, in a cell of 1.00 nm² by 27.5 Å, with a dipole correction. Its k-mesh is 2×2 shifted for structures and 3×3 shifted for energies, which are extrapolated from a Gaussian smearing of 0.2 eV. Each energy had a search for lower electronic states. rev-vdW-DF2's also tested for a magnet, and the other methods have spin only where it found one. Free molecules and solids were relaxed in rev-vdW-DF2 too, in cells and meshes of their own, and each method has one cutoff for them and the slab. Atoms count as bonded within 1.22 times the sum of their covalent radii plus 0.1 Å, and hollows of different stacking aren't told apart. Wavenumbers are with the slab held still, so by the reduced mass the stretch of a bond to one of its atoms is too low, by up to about half where that atom is much the lighter.", "search": "The learned potential PET-MAD relaxed 112 starts, which were made by docking it at random sites. It then tried 64 changes to the lowest. Another learned potential relaxed 144 more starts. DFT relaxed 5 of the proposed structures.", "known_errors": ["Against 9 binding energies of H, O and small molecules on Ru, Rh and Ir, derived from measurements, the mean absolute error was 0.33 eV (29% of the mean size) in rev-vdW-DF2, 0.49 (43%) in r²SCAN+rVV10, 0.33 (29%) in optB88-vdW and 0.29 (25%) in RPBE. In rev-vdW-DF2, all of them were too strong. RPBE's error is mostly that of NH₃ and two alkanes, which it binds too weakly or not at all. In rev-vdW-DF2, 7 differences between them of over 0.2 eV (0.61 on average) were 25% off, and 100% had the right sign. So rev-vdW-DF2 missed our pass mark (0.2 eV and 25%, with differences under 50% off and 85% right in sign). Trends between faces are barely tested. No measured case had a halogen, a precursor or a large ligand, or was on Mo or a compound.", "In all 26 whole reactions that were checked against tabulated enthalpies (of metal halides, carbonyls and RuO₄), all four methods put the way from the gaseous precursor to the film too far uphill, by a mean 1.6 to 1.9 eV a molecule (47% to 57% of the mean size). Their spread doesn't show this error, and how it's shared among the steps is unknown.", "A random 75 early fragments were searched again, about three times as hard and from another seed. In rev-vdW-DF2 that found a state over 0.1 eV lower (3% of a mean formation energy) in 6 of them, by at most 0.8 eV. The larger ones among them had had about 50 to 65 starts on PET-MAD, where later ones have 112."], "first_starts_that_became_something_else_on_PET-MAD": {"AlF2* + I*": 27, "AlFI* + F*": 2}, "adsorption_energy_eV": {"reaction": "AlF2I(g) → AlF2I*", "rev-vdW-DF2": -2.9, "r²SCAN+rVV10": -3.16, "optB88-vdW": -2.97, "RPBE": -2.12, "range": "1.04 eV, 37% of their mean size (0.26 eV without RPBE)", "signs": "agree"}, "formation_energy_eV": {"reaction": "Al(solid) + 2 HF(g) + HI(g) → AlF2I* + 1.5 H2(g)", "rev-vdW-DF2": -6.28, "r²SCAN+rVV10": -6.63, "optB88-vdW": -6.66, "RPBE": -5.36, "range": "1.30 eV, 21% of their mean size (0.38 eV without RPBE)", "signs": "agree"}, "desorption": {"about": "Whole, by detailed balance with an ideal gas, assuming that every collision sticks with no barrier, on 15 sites a nm². It may react sooner. The adsorbate's atoms vibrate harmonically on a rigid slab, with imaginary modes and those under 50 cm⁻¹ raised to that, which understates the entropy of what is loosely bound.", "°C": [200, 300, 400], "rev-vdW-DF2_zero_point_change_on_adsorbing_eV": 0.01, "free_energy_of_adsorption_at_10_Pa_eV": {"rev-vdW-DF2": [-1.58, -1.32, -1.06], "r²SCAN+rVV10": [-1.84, -1.57, -1.31], "optB88-vdW": [-1.65, -1.39, -1.13], "RPBE": [-0.79, -0.53, -0.27]}, "log10_rate_constant_per_s": {"rev-vdW-DF2": [-13.1, -7.8, -4.2], "r²SCAN+rVV10": [-15.8, -10.1, -6.1], "optB88-vdW": [-13.8, -8.5, -4.7], "RPBE": [-4.7, -0.9, 1.7], "range": [11.1, 9.2, 7.8], "range_without_RPBE": [2.7, 2.3, 1.9]}}, "in_rev-vdW-DF2": {"bonded": "Al to 2 Al; F to 1 Al; I to 1 Al", "bonds_to_the_slab_Å": {"Al1–Al(s)": [2.53, 3.1], "F2–Al(s)": [1.85], "I4–Al(s)": [2.75]}, "own_bonds_Å": {"Al1–F2": 1.86, "Al1–F3": 1.66, "Al1–I4": 2.78}, "bader_charge_e": -1.34, "bader_charges_e": {"Al1": 1.24, "F2": -0.97, "F3": -0.88, "I4": -0.73}, "work_function_eV": {"clean": 4.22, "with_it": 4.82}, "largest_move_of_a_slab_atom_Å": 0.11, "wavenumbers_cm-1": "27 45 86 90 106 139 159 201 256 381 423 804", "poses_and_their_eV_above_it_on_the_structures_mesh": [["Al to 2 Al; F to 1 Al; I to 1 Al", 0.0], ["Al to 4 Al; F to 1 Al (×2)", 0.14], ["Al to 4 Al and 1 Ni; F to 1 Al (×2); I to 1 Al", 0.27]], "structure_Å": "Al1 0.00 0.00 2.39; F2 -1.44 1.06 1.88; F3 0.38 0.53 3.92; I4 -1.19 -2.49 2.74; Al(s) -1.58 1.27 0.05; Al(s) 0.90 -0.31 0.05; Al(s) -0.81 -2.68 0.03"}, "run_times": ["a search for a fragment's poses with the learned potential PET-MAD (88 atoms): 412 s on 16 vCPUs (Intel Xeon).", "relaxations with a learned potential, and not DFT (88 atoms): 14 s on one shared H100.", "rev-vdW-DF2 relaxation of a slab, 6 runs (84 to 88 atoms): 53 to 111 s each on 16 vCPUs (AMD EPYC, Intel Xeon).", "rev-vdW-DF2 single point on a slab, with a search for lower electronic states, 3 runs (84 to 88 atoms): 37 to 979 s each on 16 vCPUs (AMD EPYC, Intel Xeon).", "r²SCAN+rVV10 single point on a slab, with a search for lower electronic states, 2 runs (84 to 88 atoms): 130 to 153 s each on 16 vCPUs (AMD EPYC).", "optB88-vdW single point on a slab, with a search for lower electronic states, 2 runs (84 to 88 atoms): 60 to 73 s each on 16 vCPUs (Intel Xeon).", "RPBE single point on a slab, with a search for lower electronic states, 2 runs (84 to 88 atoms): 44 to 69 s each on 16 vCPUs (Intel Xeon).", "rev-vdW-DF2 force constants of an adsorbate by finite differences in the DFT code (88 atoms): 511 s on 16 vCPUs (Intel Xeon)."]}